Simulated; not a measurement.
{"material": "monolayer Bi₂Se₃ on PtTe", "family": "contacts to monolayer semiconductors", "design": {"channel": "Bi2Se3", "contact": "PtTe", "face": null}, "system": "monolayer Bi₂Se₃ on PtTe", "channel": "Bi₂Se₃", "contact": "PtTe", "contact_structure": "rhombohedral", "contact_face": "(0001)", "method": "One unstrained sheet on a slab of the contact, relaxed in r²SCAN+rVV10 by our DFT code, with 0.1 eV of Gaussian smearing, from a structure that the learned potential PET-MAD had chosen and relaxed. The Fermi level and the electrostatic potential are from r²SCAN+rVV10 single points in our DFT code. The work of separation is from r²SCAN+rVV10 single points on the whole and its two parts, in our DFT code. The free sheet's HSE06 band edges, from our DFT code, with spin–orbit shifts from HSE06 runs with and without the coupling in our DFT code, are placed by the electrostatic potential at the sheet's innermost atoms. The values are the cells' weighted mean. The check against measurements used spin–orbit shifts from r²SCAN+rVV10 in VASP, and wasn't repeated with the shifts that are used here.", "check_against_measurements": {"summary": "Against published spectra of 18 monolayers on clean conductors (such as those of Bruix et al.), hole barriers were 0.20 eV off (root mean square, and 0.64 at worst), and the change from one channel to another 0.13 eV off, while three monolayer transistors' electron barriers (Xing et al. and Liu et al.) were 0.16 to 0.63 eV under the calculated ones. The change from one contact to another is much less sure: in those spectra it was 0.23 eV off, no better than predicting no change (0.20), and in devices, mostly of thicker flakes that were calculated as one sheet, it was 0.34 eV off against 0.42, a gain that rests on one laboratory's series, with only 5 of 14 large calculated changes measured at half their size or more. One more measured contact gave no result, as its relaxation didn't settle. A later comparison, with one spectrum each of MoSSe, WSSe, PtTe₂, phosphorene, arsenene and PbI₂ (such as that of Sakano et al.), was worse: their hole barriers were 0.38 eV off (0.73 for phosphorene), and a change of channel 0.41 eV, against 0.73 for predicting none. Beyond those, only the dichalcogenides of Mo and W, PtSe₂, InSe and GaSe were compared. The other properties, the metallic compounds and most of the other contacts weren't.", "properties": {"electron barrier": {"bar": "missed, with an error of 0.23 eV in a change of contact in spectra, against 0.20 for predicting no change, though it met the bar in devices and, over all the spectra, for a change of channel", "least_change_taken_as_resolved": "0.45 eV"}, "hole barrier": {"bar": "missed, with an error of 0.23 eV in a change of contact in spectra, against 0.20 for predicting no change, though it met the bar in devices and, over all the spectra, for a change of channel", "least_change_taken_as_resolved": "0.45 eV"}}, "failed": {"a barrier's change between two contacts, against spectra": "an error in a change of 0.23 eV, against a bar of 0.40 and 0.20 for predicting no change, though it beat that against devices"}}, "limits": "This is an ideal, clean and static contact to an undoped sheet, unlike a metal that is evaporated straight onto one. The free sheet's edges are moved rigidly, which leaves out the contact's screening of the gap and the mixing of their states. Barriers read from transistors can be far lower. Only pure Fe, Co and Ni have spin, and no charge density wave is looked for, though a contact's free top layer can relax into one. The sheet can shift one thin slab's work function by up to about 0.3 eV.", "caution": "Some of these results are doubtful; see the notes after them.", "definitions": "The electron barrier is the sheet's conduction edge less the Fermi level, and the hole barrier the Fermi level less its valence edge. The spacing is between the two facing planes of atoms. The work of separation parts the two without letting either relax.", "free_sheet": {"structure": "quintuple layer", "lattice_A": [4.129, 4.129], "ionisation_energy_eV": 6.283, "electron_affinity_eV": 5.511}, "values": {"electron_barrier_eV": -0.571, "hole_barrier_eV": 1.343, "work_function_of_slab_underside_eV": 4.777, "vacuum_level_change_on_adding_sheet_eV": 0.179, "rigid_work_of_separation_J_per_m2": 0.303, "spacing_between_outer_planes_A": 3.297}, "cells": [{"contact_thickness": "2 layers", "contact_strains": [0.0015, 0.0015], "area_A2": 177.22, "weight": 1, "values": {"electron_barrier_eV": -0.571, "hole_barrier_eV": 1.343, "work_function_of_slab_underside_eV": 4.777, "vacuum_level_change_on_adding_sheet_eV": 0.179, "rigid_work_of_separation_J_per_m2": 0.303, "spacing_between_outer_planes_A": 3.297}, "largest_force_eV_per_A": 0.005, "structure_from_learned_potential": {"cell_A": [[0.0, 14.305, 0.0], [-12.388, -7.152, 0.0], [0.0, 0.0, 35.039]], "symbols": ["Bi", "Bi", "Se", "Se", "Se", "Bi", "Bi", "Se", "Se", "Se", "Bi", "Bi", "Se", "Se", "Se", "Bi", "Bi", "Se", "Se", "Se", "Bi", "Bi", "Se", "Se", "Se", "Bi", "Bi", "Se", "Se", "Se", "Bi", "Bi", "Se", "Se", "Se", "Bi", "Bi", "Se", "Se", "Se", "Bi", "Bi", "Se", "Se", "Se", "Bi", "Bi", "Se", "Se", "Se", "Bi", "Bi", "Se", "Se", "Se", "Bi", "Bi", "Se", "Se", "Se", "Te", "Te", "Te", "Te", "Te", "Te", "Te", "Te", "Te", "Te", "Te", "Te", "Te", "Pt", "Pt", "Pt", "Pt", "Pt", "Pt", "Pt", "Pt", "Pt", "Pt", "Pt", "Pt", "Pt", "Pt", "Pt", "Pt", "Pt", "Pt", "Pt", "Pt", "Pt", "Pt", "Pt", "Pt", "Pt", "Pt", "Te", "Te", "Te", "Te", "Te", "Te", "Te", "Te", "Te", "Te", "Te", "Te", "Te", "Te", "Te", "Te", "Te", "Te", "Te", "Te", "Te", "Te", "Te", "Te", "Te", "Te", "Pt", "Pt", "Pt", "Pt", "Pt", "Pt", "Pt", "Pt", "Pt", "Pt", "Pt", "Pt", "Pt", "Pt", "Pt", "Pt", "Pt", "Pt", "Pt", "Pt", "Pt", "Pt", "Pt", "Pt", "Pt", "Pt", "Te", "Te", "Te", "Te", "Te", "Te", "Te", "Te", "Te", "Te", "Te", "Te", "Te"], "positions_A": [[-17.049, 4.897, 26.473], [-14.959, 6.096, 22.547], [-17.014, 7.27, 24.508], [-17.057, 4.913, 20.992], [-14.962, 6.095, 28.015], [-12.915, 4.899, 26.457], [-10.849, 6.081, 22.547], [-12.894, 7.284, 24.465], [-12.912, 4.906, 20.947], [-10.85, 6.08, 28.014], [-14.97, 8.474, 26.472], [-12.878, 9.691, 22.578], [-14.945, 10.875, 24.504], [-14.903, 8.52, 21.003], [-12.905, 9.679, 28.025], [-17.042, 12.049, 26.485], [-14.963, 13.281, 22.626], [-17.058, 14.447, 24.505], [-17.013, 12.056, 21.09], [-14.983, 13.265, 28.026], [-10.85, 8.478, 26.471], [-8.796, 9.671, 22.581], [-10.837, 10.878, 24.538], [-10.821, 8.481, 20.987], [-8.795, 9.654, 28.036], [-12.904, 12.061, 26.481], [-10.829, 13.269, 22.581], [-12.901, 14.472, 24.512], [-12.886, 12.124, 21.032], [-10.85, 13.264, 28.039], [-14.983, 15.636, 26.475], [-12.913, 16.843, 22.553], [-14.98, 18.03, 24.473], [-15.036, 15.671, 21.022], [-12.921, 16.837, 28.017], [-6.733, 8.476, 26.482], [-4.682, 9.684, 22.59], [-6.733, 10.86, 24.54], [-6.766, 8.454, 21.036], [-4.665, 9.665, 28.026], [-8.786, 12.052, 26.482], [-6.706, 13.235, 22.578], [-8.766, 14.43, 24.548], [-8.777, 12.061, 21.005], [-6.701, 13.241, 28.038], [-10.845, 15.627, 26.474], [-8.765, 16.796, 22.583], [-10.848, 18.007, 24.475], [-10.836, 15.63, 20.995], [-8.769, 16.817, 28.028], [-6.716, 15.615, 26.481], [-4.612, 16.804, 22.616], [-6.703, 17.989, 24.507], [-6.658, 15.602, 21.027], [-4.625, 16.822, 28.026], [-8.788, 19.193, 26.473], [-6.735, 20.381, 22.621], [-8.803, 21.575, 24.499], [-8.762, 19.134, 21.009], [-6.723, 20.378, 28.024], [-0.006, 0.007, 17.852], [-0.964, 3.806, 17.786], [-3.862, 1.102, 17.8], [-6.672, -1.627, 17.816], [-9.499, -4.389, 17.815], [-1.867, 7.664, 17.782], [-4.773, 4.963, 17.722], [-7.664, 2.241, 17.791], [-10.483, -0.572, 17.812], [-2.839, 11.552, 17.842], [-5.659, 8.831, 17.776], [-8.56, 6.113, 17.794], [-11.426, 3.31, 17.844], [-10.799, 5.512, 16.604], [-11.721, -4.975, 16.578], [-2.226, -0.541, 16.605], [-5.057, 11.05, 16.568], [-7.895, 8.29, 16.553], [-0.302, 6.0, 16.549], [-3.186, 3.28, 16.543], [-6.079, 0.578, 16.556], [-8.881, -2.198, 16.553], [-1.258, 9.9, 16.595], [-4.097, 7.165, 16.532], [-7.018, 4.427, 16.539], [-9.881, 1.641, 16.57], [-1.57, 1.639, 15.091], [-2.531, 5.481, 15.053], [-5.425, 2.768, 15.058], [-8.285, 0.01, 15.065], [-11.094, -2.784, 15.066], [-3.473, 9.38, 15.079], [-6.332, 6.622, 15.054], [-9.241, 3.853, 15.084], [-12.087, 1.077, 15.084], [-4.448, -1.058, 15.09], [-7.27, -3.82, 15.065], [-10.129, 7.698, 15.093], [-0.633, 12.111, 15.12], [0.028, -0.008, 13.858], [-0.933, 3.83, 13.823], [-3.801, 1.13, 13.834], [-6.66, -1.613, 13.825], [-9.489, -4.415, 13.828], [-1.915, 7.701, 13.825], [-4.76, 4.957, 13.804], [-7.649, 2.212, 13.822], [-10.499, -0.566, 13.824], [-2.851, 11.592, 13.852], [-5.69, 8.827, 13.818], [-8.563, 6.043, 13.832], [-11.462, 3.293, 13.852], [-10.8, 5.502, 10.98], [-11.753, -4.952, 10.98], [-2.224, -0.55, 10.98], [-5.082, 11.004, 10.98], [-7.941, 8.253, 10.98], [-0.318, 6.052, 10.98], [-3.176, 3.301, 10.98], [-6.035, 0.55, 10.98], [-8.894, -2.201, 10.98], [-1.271, 9.903, 10.98], [-4.13, 7.152, 10.98], [-6.988, 4.402, 10.98], [-9.847, 1.651, 10.98], [-9.212, 3.851, 9.727], [-10.165, 7.703, 9.727], [-0.635, 12.104, 9.727], [-3.494, 9.353, 9.727], [-6.353, 6.602, 9.727], [-11.118, -2.751, 9.727], [-1.588, 1.651, 9.727], [-4.447, -1.1, 9.727], [-7.306, -3.851, 9.727], [-12.071, 1.1, 9.727], [-2.541, 5.502, 9.727], [-5.4, 2.751, 9.727], [-8.259, 0.0, 9.727], [0.0, 0.0, 8.233], [-0.953, 3.851, 8.233], [-3.812, 1.1, 8.233], [-6.671, -1.651, 8.233], [-9.53, -4.402, 8.233], [-1.906, 7.703, 8.233], [-4.765, 4.952, 8.233], [-7.624, 2.201, 8.233], [-10.482, -0.55, 8.233], [-2.859, 11.554, 8.233], [-5.718, 8.803, 8.233], [-8.577, 6.052, 8.233], [-11.436, 3.301, 8.233], [-10.8, 5.502, 7.0], [-11.753, -4.952, 7.0], [-2.224, -0.55, 7.0], [-5.082, 11.004, 7.0], [-7.941, 8.253, 7.0], [-0.318, 6.052, 7.0], [-3.176, 3.301, 7.0], [-6.035, 0.55, 7.0], [-8.894, -2.201, 7.0], [-1.271, 9.903, 7.0], [-4.13, 7.152, 7.0], [-6.988, 4.402, 7.0], [-9.847, 1.651, 7.0]]}, "structure_after_dft": {"cell_A": [[0.0, 14.305, 0.0], [-12.388, -7.152, 0.0], [0.0, 0.0, 35.039]], "symbols": ["Bi", "Bi", "Se", "Se", "Se", "Bi", "Bi", "Se", "Se", "Se", "Bi", "Bi", "Se", "Se", "Se", "Bi", "Bi", "Se", "Se", "Se", "Bi", "Bi", "Se", "Se", "Se", "Bi", "Bi", "Se", "Se", "Se", "Bi", "Bi", "Se", "Se", "Se", "Bi", "Bi", "Se", "Se", "Se", "Bi", "Bi", "Se", "Se", "Se", "Bi", "Bi", "Se", "Se", "Se", "Bi", "Bi", "Se", "Se", "Se", "Bi", "Bi", "Se", "Se", "Se", "Te", "Te", "Te", "Te", "Te", "Te", "Te", "Te", "Te", "Te", "Te", "Te", "Te", "Pt", "Pt", "Pt", "Pt", "Pt", "Pt", "Pt", "Pt", "Pt", "Pt", "Pt", "Pt", "Pt", "Pt", "Pt", "Pt", "Pt", "Pt", "Pt", "Pt", "Pt", "Pt", "Pt", "Pt", "Pt", "Pt", "Te", "Te", "Te", "Te", "Te", "Te", "Te", "Te", "Te", "Te", "Te", "Te", "Te", "Te", "Te", "Te", "Te", "Te", "Te", "Te", "Te", "Te", "Te", "Te", "Te", "Te", "Pt", "Pt", "Pt", "Pt", "Pt", "Pt", "Pt", "Pt", "Pt", "Pt", "Pt", "Pt", "Pt", "Pt", "Pt", "Pt", "Pt", "Pt", "Pt", "Pt", "Pt", "Pt", "Pt", "Pt", "Pt", "Pt", "Te", "Te", "Te", "Te", "Te", "Te", "Te", "Te", "Te", "Te", "Te", "Te", "Te"], "positions_A": [[-17.045, 4.901, 26.472], [-14.963, 6.096, 22.557], [-17.025, 7.274, 24.529], [-17.055, 4.914, 21.003], [-14.958, 6.096, 28.016], [-12.908, 4.902, 26.456], [-10.849, 6.082, 22.557], [-12.898, 7.288, 24.489], [-12.915, 4.902, 20.97], [-10.848, 6.081, 28.015], [-14.965, 8.478, 26.468], [-12.889, 9.678, 22.586], [-14.952, 10.872, 24.52], [-14.93, 8.508, 21.015], [-12.906, 9.676, 28.026], [-17.035, 12.053, 26.477], [-14.969, 13.266, 22.624], [-17.054, 14.447, 24.521], [-17.028, 12.053, 21.078], [-14.982, 13.264, 28.024], [-10.842, 8.485, 26.469], [-8.794, 9.668, 22.589], [-10.836, 10.878, 24.56], [-10.828, 8.476, 20.998], [-8.79, 9.652, 28.04], [-12.896, 12.066, 26.478], [-10.836, 13.261, 22.59], [-12.902, 14.46, 24.531], [-12.894, 12.096, 21.038], [-10.852, 13.264, 28.044], [-14.976, 15.639, 26.471], [-12.914, 16.837, 22.565], [-14.983, 18.026, 24.497], [-15.021, 15.655, 21.031], [-12.919, 16.839, 28.018], [-6.728, 8.482, 26.478], [-4.669, 9.682, 22.597], [-6.734, 10.863, 24.563], [-6.75, 8.461, 21.043], [-4.658, 9.666, 28.027], [-8.779, 12.057, 26.485], [-6.709, 13.237, 22.587], [-8.768, 14.428, 24.571], [-8.781, 12.056, 21.016], [-6.697, 13.244, 28.045], [-10.836, 15.628, 26.474], [-8.776, 16.803, 22.59], [-10.845, 18.005, 24.499], [-10.849, 15.623, 21.006], [-8.77, 16.823, 28.03], [-6.71, 15.617, 26.479], [-4.629, 16.811, 22.616], [-6.709, 17.992, 24.524], [-6.684, 15.608, 21.034], [-4.624, 16.825, 28.025], [-8.781, 19.198, 26.469], [-6.729, 20.386, 22.621], [-8.796, 21.582, 24.52], [-8.771, 19.151, 21.02], [-6.719, 20.381, 28.023], [-0.006, 0.0, 17.773], [-0.963, 3.812, 17.706], [-3.852, 1.095, 17.721], [-6.677, -1.637, 17.736], [-9.51, -4.393, 17.737], [-1.876, 7.67, 17.704], [-4.772, 4.955, 17.649], [-7.656, 2.225, 17.712], [-10.483, -0.572, 17.733], [-2.847, 11.55, 17.763], [-5.677, 8.822, 17.698], [-8.568, 6.094, 17.718], [-11.431, 3.303, 17.766], [-10.804, 5.504, 16.532], [-11.732, -4.974, 16.508], [-2.225, -0.547, 16.531], [-5.067, 11.037, 16.498], [-7.914, 8.277, 16.487], [-0.307, 6.014, 16.482], [-3.183, 3.281, 16.477], [-6.067, 0.565, 16.486], [-8.887, -2.201, 16.482], [-1.265, 9.902, 16.524], [-4.108, 7.161, 16.47], [-7.013, 4.415, 16.477], [-9.876, 1.642, 16.5], [-1.576, 1.637, 15.033], [-2.538, 5.485, 15.005], [-5.418, 2.761, 15.008], [-8.281, 0.007, 15.013], [-11.106, -2.779, 15.014], [-3.482, 9.372, 15.025], [-6.342, 6.612, 15.007], [-9.237, 3.85, 15.031], [-12.09, 1.085, 15.029], [-4.445, -1.071, 15.032], [-7.282, -3.834, 15.013], [-10.144, 7.691, 15.037], [-0.636, 12.107, 15.058], [0.017, -0.011, 13.798], [-0.944, 3.832, 13.768], [-3.806, 1.119, 13.776], [-6.665, -1.627, 13.778], [-9.506, -4.418, 13.779], [-1.918, 7.7, 13.769], [-4.765, 4.953, 13.748], [-7.645, 2.208, 13.769], [-10.501, -0.563, 13.777], [-2.855, 11.578, 13.793], [-5.701, 8.815, 13.764], [-8.571, 6.04, 13.775], [-11.459, 3.294, 13.794], [-10.8, 5.502, 11.017], [-11.753, -4.952, 11.017], [-2.224, -0.55, 11.017], [-5.082, 11.004, 11.017], [-7.941, 8.253, 11.017], [-0.318, 6.052, 11.017], [-3.176, 3.301, 11.017], [-6.035, 0.55, 11.017], [-8.894, -2.201, 11.017], [-1.271, 9.903, 11.017], [-4.13, 7.152, 11.017], [-6.988, 4.402, 11.017], [-9.847, 1.651, 11.017], [-9.212, 3.851, 9.77], [-10.165, 7.703, 9.77], [-0.635, 12.104, 9.77], [-3.494, 9.353, 9.77], [-6.353, 6.602, 9.77], [-11.118, -2.751, 9.77], [-1.588, 1.651, 9.77], [-4.447, -1.1, 9.77], [-7.306, -3.851, 9.77], [-12.071, 1.1, 9.77], [-2.541, 5.502, 9.77], [-5.4, 2.751, 9.77], [-8.259, 0.0, 9.77], [0.0, 0.0, 8.301], [-0.953, 3.851, 8.301], [-3.812, 1.1, 8.301], [-6.671, -1.651, 8.301], [-9.53, -4.402, 8.301], [-1.906, 7.703, 8.301], [-4.765, 4.952, 8.301], [-7.624, 2.201, 8.301], [-10.482, -0.55, 8.301], [-2.859, 11.554, 8.301], [-5.718, 8.803, 8.301], [-8.577, 6.052, 8.301], [-11.436, 3.301, 8.301], [-10.8, 5.502, 7.065], [-11.753, -4.952, 7.065], [-2.224, -0.55, 7.065], [-5.082, 11.004, 7.065], [-7.941, 8.253, 7.065], [-0.318, 6.052, 7.065], [-3.176, 3.301, 7.065], [-6.035, 0.55, 7.065], [-8.894, -2.201, 7.065], [-1.271, 9.903, 7.065], [-4.13, 7.152, 7.065], [-6.988, 4.402, 7.065], [-9.847, 1.651, 7.065]]}}], "notes_on_the_results": {"notes": ["the contact's top layer has distorted, by up to 0.08 Å, as in a charge density wave that fits this cell or by the sheet's pull, while the slab's bottom was held flat, so the barriers and the step in the vacuum level include any change that this makes in the contact", "in the slab's own method the sheet's conduction edge lies at −0.06 eV from the Fermi level, so with 0.1 eV of smearing electrons enter that band and hold the Fermi level there; the electron barrier uses HSE06's edge with its spin–orbit shift, which lies at −0.51 eV from that one", "a negative electron barrier means that there is none, and its size is overstated, by up to 0.51 eV, since in the slab's own method, which has no spin–orbit coupling, that band begins to fill so much later"]}, "run_times": ["starting structure from the learned potential PET-MAD (164 atoms): 50 s on 16 vCPUs (AMD EPYC).", "r²SCAN+rVV10 relaxation in our DFT code (164 atoms): 1,612 s on 60 vCPUs (AMD EPYC).", "r²SCAN+rVV10 single point in our DFT code (164 atoms): 547 s on 60 vCPUs (AMD EPYC).", "r²SCAN+rVV10 single points on the whole and its two parts in our DFT code (164 atoms): 708 s on 60 vCPUs (AMD EPYC).", "HSE06 run on the free sheet of Bi₂Se₃ for its spin–orbit shifts, without the coupling, started from r²SCAN, in our DFT code (5 atoms): 58 s on 16 vCPUs (Intel Xeon).", "HSE06 run on the free sheet of Bi₂Se₃ for its spin–orbit shifts, with the coupling, started from r²SCAN, in our DFT code (5 atoms): 725 s on 16 vCPUs (Intel Xeon)."]}